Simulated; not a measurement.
{"formula": "Fe3Si", "space_group": "Pm-3m", "property": "magnetic ground state among collinear orders", "method": {"name": "r²SCAN", "program": "dft", "known_error": "On metals of V to Ni other than oxides and halides in our tests, it told rightly whether a magnet has a net moment or is an antiferromagnet in 82 of 96, made strong magnets' net moments 14% too large on average, and gave moments to 13 of 22 that have no magnetic order. Its competing phases and elements may have used any of our builds. Put on one zero, their energies agreed within 0.13 meV per atom in nine of ten, but about one magnetic run in fifty ended in another state."}, "notes": ["The moments are spins alone, and a site's is that within a sphere whose radius is about 0.4 of its atom's shortest bond.", "Moments that are too large can reverse the polarisation's sign, as they do in iron.", "r²SCAN puts the magnetic metals Cr, Fe and Co too low in energy beside many of their compounds, so one that has been made can seem unstable, most of all where that element is among its competing phases.", "In our tests r²SCAN made most magnetic metals' net moments too large, a few by over half. A weak moment can be several times too large, and even a large one may not be real."], "caution": "Some of these results are doubtful; see the notes after them.", "structure": {"cell": {"a": 3.597}, "sites": [["Fe", "3c", 0, 0.5, 0.5], ["Si", "1a", 0, 0, 0]], "relaxed_in": "r²SCAN", "starting_structure": "a calculated one from the Alexandria database"}, "values": {"magnetic_order": "ferromagnetic", "kind_of_order_is_decided_in_this_method": true, "net_moment_μB_per_formula_unit": 7.57, "magnetisation_T": 1.9, "site_moments_μB": {"Fe": 2.65, "Si": -0.16}, "spin_polarisation_at_fermi_level_percent": -5, "list_of_orders": [{"order": "parallel spins", "energy_meV_per_magnetic_atom": 0}, {"order": "spins opposed in 1/4 of the Fe–Fe pairs at 2.54 Å and half at 3.60 Å", "energy_meV_per_magnetic_atom": 140}, {"order": "spins opposed in 1/3 of the Fe–Fe pairs at 2.54 Å and 1/3 at 3.60 Å", "energy_meV_per_magnetic_atom": 159}, {"order": "spins opposed in half of the Fe–Fe pairs at 2.54 Å and all at 3.60 Å", "energy_meV_per_magnetic_atom": 237}]}, "measured": ["Measured on Fe3Si (Fm-3m): ordered moment 2.4 μB (for Fe).", "Measured on Fe3Si (DO3, Fm-3m): ordered moment 2.2 μB (for Fe, Fe [B] site, 8 Fe neighbours).", "Measured on Fe3Si (Fm-3m): ordered moment 1.2 μB (for Fe).", "Measured on Fe3Si (Fm-3m): saturation magnetisation 1.24 T.", "Measured on Fe3Si (D0_3, Fm-3m): saturation moment per atom 1.27 μB (6.5 K, bulk, prepared at 800 C).", "Measured on Fe3Si (D0_3, Fm-3m): saturation moment per atom 1.15 μB (polycrystal, 300 K, MPMS magnetometry)."], "ground_state": {"method": "r²SCAN", "program": "dft", "energy_above_hull_meV_per_atom": 14}, "notes_on_the_results": {"notes": ["By their coarse meshes of k-points, the list's energies can be several meV off.", "The polarisation is averaged over about 0.1 eV, and is negative since it favours the minority spin.", "The crystal's relaxation moved far from the starting structure.", "The crystal's relaxation began in space group P4/mmm with 4 atoms in the primitive cell, and ended within 0.03 Å of the higher symmetry of space group Pm-3m.", "The crystal lies 14 meV per atom above another structure of this formula, one from our own calculations in space group Pm-3n.", "This is the lowest state found from 13 collinear starts. The list's distances and energies, per Fe, are from rougher runs with fewer k-points, on the structure relaxed from parallel spins. With the two compared states relaxed and with the full k-points, the best other state (spins opposed in 1/3 of the pairs at 2.54 Å and 1/3 at 3.60 Å) lies 131 meV per Fe higher. The list leaves out further states, from +248 up."]}}